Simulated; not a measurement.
{"formula": "CsNdHgSe3", "space_group": "Cmcm", "property": "dielectric response", "method": {"name": "r²SCAN perturbation theory for the field, and r²SCAN+rVV10 finite displacements for the vibrations, at 0 K", "program": "our DFT code", "known_error": "In our tests against measurements, in r²SCAN, electronic permittivities of main-group and closed-shell compounds were typically 4% too high (65 crystals), and static ones under 20 were 4% off (85, mostly measured at room temperature), but no tested crystal had 4f in the core without being an oxide."}, "notes": ["The indices and the reflectance, at normal incidence, hold well below the gap and above the vibrations, and the polarisability is by Clausius and Mossotti's relation. A single permittivity is a mean over directions, and the single index and the reflectance follow from the mean electronic permittivity. The principal indices are listed lowest first, and the birefringence is their spread.", "Tensors have x along a and y in the plane of a and b, and a Born tensor is that of the atom at its site's listed position, with a row for each direction of the field. An element's sites are numbered in the structure's order.", "The listed frequencies are harmonic, at Γ and transverse, with each degenerate set given once. Stability away from Γ wasn't calculated.", "The values leave out spin–orbit coupling.", "The remaining notes are on the crystal's structure and ground state.", "Nd is calculated as trivalent, with its 4f electrons held in the core, so their moment and levels are left out. Its PAW file is pslibrary's, regenerated with an added f projector that was set by agreement with VASP.", "The gap in r²SCAN+rVV10 is typically 20 to 30% too narrow, by our tests.", "With spin–orbit coupling a gap in r²SCAN+rVV10 is usually too narrow, so it needn't be nearer the real one than the gap without.", "The ground state's values with spin–orbit coupling are our DFT code's without it, plus the changes that VASP finds in r²SCAN, since our DFT code can't add it with our PAW files that hold 4f electrons in the core."], "caution": "The crystal's structure or ground state is in some doubt; see the notes after the results.", "values": {"static_permittivity": 13.0, "electronic_permittivity": 5.7, "ionic_permittivity": 7.27, "refractive_index": 2.39, "principal_refractive_indices": [2.111, 2.491, 2.54], "birefringence": 0.429, "reflectance_below_the_gap": 0.168, "electronic_polarisability_Å3_per_formula_unit": 28.1, "static_permittivity_tensor": [[15.9, 0, 0], [0, 7.52, 0], [0, 0, 15.5]], "electronic_permittivity_tensor": [[6.2, 0, 0], [0, 4.46, 0], [0, 0, 6.45]], "born_charges_e": [{"site": "Cs", "mean": 1.42, "tensor": [[1.11, 0, 0], [0, 1.88, 0], [0, 0, 1.29]]}, {"site": "Nd", "mean": 3.75, "tensor": [[4.67, 0, 0], [0, 1.74, 0.48], [0, 0.73, 4.83]]}, {"site": "Hg", "mean": 1.74, "tensor": [[2.17, 0, 0], [0, 1.0, 0], [0, 0, 2.05]]}, {"site": "Se1", "mean": -2.48, "tensor": [[-2.65, 0, 0], [0, -1.32, 0], [0, 0, -3.48]]}, {"site": "Se2", "mean": -2.21, "tensor": [[-2.65, 0, 0], [0, -1.65, 0.02], [0, 0.2, -2.34]]}], "infrared_active_frequencies_cm-1": [34, 43, 46, 55, 55, 72, 74, 102, 114, 123, 130, 149, 157, 159, 183, 191], "permittivity_that_each_adds": [0.07, 0.3, 0.13, 0.03, 0.25, 0.22, 0.58, 0.01, 2.87, 2.18, 0.03, 0.27, 0.0, 0.17, 0.13, 0.02], "other_optical_frequencies_cm-1": [34, 34, 44, 47, 51, 57, 69, 114, 115, 117, 129, 131, 140, 140, 169, 174, 187], "highest_polar_longitudinal_frequency_cm-1": 196}, "structure": {"cell": {"a": 4.34, "b": 15.773, "c": 11.267}, "sites": [["Cs", "4c", 0, 0.2567, 0.25], ["Nd", "4a", 0, 0, 0], ["Hg", "4c", 0, 0.5461, 0.25], ["Se", "4c", 0, 0.9381, 0.25], ["Se", "8f", 0, 0.3742, 0.5471]], "relaxed_in": "r²SCAN+rVV10", "starting_structure": "a measured one from the Crystallography Open Database"}, "ground_state": {"method": "r²SCAN+rVV10", "program": "our DFT code", "energy_above_hull_meV_per_atom": 0, "magnetic_order_without_4f_moments": "none"}, "notes_on_the_results": {"notes": ["Of the 7.27 that the ions add to the mean permittivity, 2.87 comes from the vibration at 114 cm⁻¹ (kinetic energy 52% Se and 46% Nd) and 2.18 from that at 123 cm⁻¹ (53% Se and 37% Nd). The lowest vibration that adds 0.1 or more is at 43 cm⁻¹ (59% Hg, 20% Se and 20% Nd), and adds 0.30. The polar vibrations' mean frequency, weighted by what each adds and taken over inverse squares, is 92 cm⁻¹. That leaves out those under 43 cm⁻¹, which together add only 0.07.", "The lowest optical vibration's kinetic energy is 67% Hg, 17% Se and 17% Cs, and the highest one's 68% Se, 21% Hg and 11% Nd.", "The structure's symmetry forbids piezoelectricity.", "The remaining notes are on the crystal's structure and ground state.", "The ground state's band edges weren't searched for again with spin–orbit coupling, so its gap with that may be too wide."]}, "run_times": {"this_property": ["Our DFT code, r²SCAN+rVV10 finite-difference Γ-point phonons with their ground state (12 atoms, 48 k-points): 5.8 min on 16 vCPUs (AMD EPYC).", "Our DFT code, r²SCAN DFPT permittivity and Born charges with their ground state (12 atoms, 48 k-points, 256-point k-mesh for the field's response in a reduced basis): 5.8 min on 16 vCPUs (AMD EPYC).", "Together these used 3.1 vCPU-hours."]}}